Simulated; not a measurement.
{"formula": "C8H2Ag5N5O9", "space_group": "P-1", "property": "spin–orbit splittings at the band edges", "method": {"name": "r²SCAN with spin–orbit coupling", "program": "dft", "known_error": "In our tests on 11 semiconductors with no atom heavier than tellurium, r²SCAN's split-off energies were typically 5% under the measured ones (in Carrier and Wei, arXiv:cond-mat/0403409), while its gaps are usually too narrow, and its spin splittings have had only one test against measurement (Sakano et al., arXiv:1205.3005)."}, "notes": ["The bands, and so the gap, were made self-consistent with spin–orbit coupling, with no atom moved.", "The crystal has an inversion, which with time reversal keeps every level twofold, so no band's spins are split.", "Coordinates of k are in the reciprocal axes of the conventional cell.", "The remaining notes are on the crystal's structure and ground state.", "r²SCAN+rVV10 puts Cu's and Ag's filled d levels too high, so such a compound's gap is typically 0.6 to 1.1 eV too narrow, and can close."], "caution": "The crystal's structure or ground state is in some doubt; see the notes after the results.", "structure": {"cell": {"a": 8.452, "b": 8.638, "c": 9.983, "alpha": 79.86, "beta": 77.33, "gamma": 78.07}, "sites": [["Ag", "2i", -0.0004, 0.3441, 0.0857], ["Ag", "2i", 0.0051, 0.9017, 0.637], ["Ag", "2i", 0.1073, 0.9747, 0.8638], ["Ag", "2i", 0.3874, 0.7137, 0.9439], ["Ag", "2i", 0.3959, 0.1135, 0.6737], ["C", "2i", 0.1149, 0.7902, 0.0334], ["C", "2i", 0.1366, 0.6787, 0.129], ["C", "2i", 0.1374, 0.0788, 0.6511], ["C", "2i", 0.1468, 0.5634, 0.2474], ["C", "2i", 0.1785, 0.1972, 0.5685], ["C", "2i", 0.1712, 0.3301, 0.4631], ["C", "2i", 0.2137, 0.5902, 0.3569], ["C", "2i", 0.2282, 0.4706, 0.4658], ["O", "2i", 0.2101, 0.3556, 0.8591], ["O", "2i", 0.2471, 0.0993, 0.0953], ["O", "2i", 0.2861, 0.6456, 0.7026], ["O", "2i", 0.2954, 0.974, 0.296], ["O", "2i", 0.362, 0.409, 0.9887], ["O", "2i", 0.421, 0.7381, 0.5043], ["O", "2i", 0.4762, 0.3065, 0.7991], ["O", "2i", 0.4976, 0.0329, 0.1329], ["O", "2i", 0.5054, 0.2403, 0.3048], ["N", "2i", 0.0892, 0.4277, 0.2523], ["N", "2i", 0.0992, 0.3146, 0.3593], ["N", "2i", 0.3448, 0.0362, 0.1739], ["N", "2i", 0.3497, 0.3563, 0.8811], ["N", "2i", 0.401, 0.7139, 0.6338], ["H", "2i", 0.2539, 0.7021, 0.3531], ["H", "2i", 0.2789, 0.4843, 0.5529]], "relaxed_in": "r²SCAN+rVV10", "starting_structure": "a measured one from the Crystallography Open Database"}, "values": {"r²SCAN_gap_without_the_coupling_eV": 1.89, "r²SCAN_gap_with_the_coupling_eV": 1.87, "valence_top_at": "zone-boundary point k = (0.5, 0.5, 0)", "conduction_bottom_at": "zone-boundary point k = (0.5, 0.5, 0.5)", "valence_spin_splitting_meV": 0, "valence_spin_splitting_coefficient_α_eV_Å": 0, "conduction_spin_splitting_meV": 0, "conduction_spin_splitting_coefficient_α_eV_Å": 0}, "ground_state": {"method": "r²SCAN+rVV10", "program": "dft", "energy_above_hull_meV_per_atom": 784, "magnetic_order": "none"}, "notes_on_the_results": {"notes": ["Without the coupling, neither edge is a threefold level that lies clear of the other bands, so no split-off energy is given.", "The remaining notes are on the crystal's structure and ground state.", "Its volume ends 6% smaller than in the measured structure from which it began."]}, "run_times": {"this_property": ["r²SCAN single point, 2 runs (58 atoms): 11 s (18 k-points) and 26 s (60 k-points) on 16 vCPUs (AMD EPYC).", "r²SCAN single point with band energies, 3 runs (58 atoms, 18 k-points): from 13 s (bands at 15 k-points) to 2.4 min (bands at 70 k-points) on 16 vCPUs, summing to 3.4 min.", "r²SCAN+SOC single point with band energies (58 atoms, 18 k-points, with a search for the band edges over many further k-points): 42 s on 16 vCPUs (AMD EPYC).", "Together these used 75 vCPU-minutes."]}}